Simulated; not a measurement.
{"formula": "Na4Mn3PaSe8", "space_group": "R-3m", "property": "electric field gradients and quadrupole couplings", "method": {"name": "r²SCAN", "program": "dft", "known_error": "In our tests on 74 crystals, none a known magnet or with a U, 83 quadrupole couplings lay typically 10% from the measured ones, but small ones can be far off, and in four salts with nearly degenerate d orbitals Fe's Mössbauer splittings were mostly 1.6 to 3 times too large."}, "notes": ["The gradients are for atoms at rest. Vzz is the tensor's principal value of largest size. A coupling is the size of eQVzz/h, for the isotope's tabulated quadrupole moment Q (Stone, IAEA, INDC(NDS)-0833, 2021). A site's number counts its element's sites in the structure's order.", "Spin–orbit coupling is left out, which can move the gradients at and beside Pa. In our tests it moved some heavy elements' by next to nothing, and Bi's in Bi₂Se₃ by over half.", "The gradients are those of the magnetic state, whose order, uneven filling of the orbitals or slight distortion can give a site a gradient or an asymmetry that the structure's symmetry forbids. Where it makes a site's atoms differ, the largest is given. An NQR line leaves out the hyperfine field of that order, which would split it.", "The remaining notes are on the crystal's structure and ground state.", "Few compounds of Pa have been made, so a missing competing phase is likelier than usual.", "Without a U, r²SCAN can turn an insulating sulfide or selenide with moments into a metal, as r²SCAN did GaV₄S₈ in our tests, though most such metals had no gap in HSE06 either.", "r²SCAN can give a metal moments that are too large, or that the real one lacks, and can choose the wrong order."], "caution": "Some of these results are doubtful; see the notes after them.", "values": {"sites": {"Na1": {"Vzz_1e21_V_per_m2": -0.32, "asymmetry": 0.0, "Vzz_axis": "along c", "isotope": "23Na", "quadrupole_coupling_size_MHz": 0.792, "highest_NQR_line_MHz": 0.396}, "Na2": {"Vzz_1e21_V_per_m2": -0.34, "asymmetry": 0.6, "Vzz_axis": "at 44° to its shortest bond (to Se)", "isotope": "23Na", "quadrupole_coupling_size_MHz": 0.865, "highest_NQR_line_MHz": 0.457}, "Mn": {"Vzz_1e21_V_per_m2": -1.72, "asymmetry": 0.06, "isotope": "55Mn", "quadrupole_coupling_size_MHz": 13.7, "highest_NQR_line_MHz": 4.12}, "Pa": {"Vzz_1e21_V_per_m2": null}, "Se1": {"Vzz_1e21_V_per_m2": -9.81, "asymmetry": 0.0}, "Se2": {"Vzz_1e21_V_per_m2": -6.84, "asymmetry": 0.69}}}, "structure": {"cell": {"a": 7.856, "c": 20.789}, "sites": [["Na", "3a", 0, 0, 0], ["Na", "9e", 0.5, 0, 0], ["Mn", "9d", 0.5, 0, 0.5], ["Pa", "3b", 0, 0, 0.5], ["Se", "6c", 0, 0, 0.2324], ["Se", "18h", 0.1646, 0.8354, 0.0915]], "relaxed_in": "r²SCAN", "starting_structure": "a calculated one from the Alexandria database"}, "ground_state": {"method": "r²SCAN", "program": "dft", "energy_above_hull_meV_per_atom": 17, "magnetic_order": "ferromagnetic", "kind_of_order_is_decided_in_this_method": false}, "notes_on_the_results": {"notes": ["In 10²¹ V/m², Vzz comes out as −1.76 (asymmetry 0.00) at Pa. That isn't given as a value, since the f shell may be partly filled, and this calculation can't be relied on for which of its orbitals are filled.", "At Mn, Se1 and Se2, a coarser mesh of k-points may change the gradient by up to a quarter, or by 0.04 × 10²¹ V/m² where it is small.", "The remaining notes are on the crystal's structure and ground state.", "The magnetic order is undecided, since the lowest states are too close to rank with confidence.", "The ground state's Fermi level lies about 0.2 eV below a gap of about 0.7 eV, with 1 hole between them for every 16 atoms."]}, "run_times": {"this_property": ["r²SCAN single point with electric field gradients, 2 runs (16 atoms, spin-polarised): 66 s (320 k-points) and 83 s (8×8×8 k-mesh) on 16 vCPUs (Intel Xeon)."]}}